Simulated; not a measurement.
{"formula": "NH4GdP4O12", "space_group": "C2/c", "property": "orbital make-up of the electronic states", "method": {"name": "r²SCAN, with Löwdin's projections of the states", "program": "our DFT code", "known_error": "In our tests on 61 crystals, our DFT code and VASP agreed within 0.05 eV on a centre and 1 point on a share nine times in ten, but another choice of orbitals often changes a share by 10 to 60% of itself, and typically moves a centre by 0.1 eV, or by 0.3 for an early metal's d and 0.7 for a metal's p."}, "notes": ["Our DFT code projects the states on free atoms' orbitals, made orthogonal by Löwdin's method, and our own script averages over energy, so counts and shares are approximate.", "A shell's centre is the mean energy of the middle 80% of its filled states, over all its element's atoms, and its marks are the means around their 10% and 90% points. Its count includes its share of the bonds, so a formally empty shell has one too.", "r²SCAN puts Gd's filled 4f states about 3 eV too high, and its empty ones too low.", "Energies are from the valence-band top, and states are counted down to −12 eV. A shell may have gaps between its marks, so its centre is a mean and needn't be a level. Weight in a distant band can pull a mark far out, and the centre too.", "The shares of the highest filled and the lowest empty state are means over any states that are degenerate with them. Those within 0.3 eV can differ, since a flatter band nearby can outweigh that state.", "The rest of the states lies in shells that aren't named, such as most elements' outer s, or in no orbital, as between the atoms. Most metals' empty p shells aren't projected on, so their neighbours' counts and shares take in part of that weight.", "The d shell of Gd is wide enough to take in part of the neighbours' states, so its weight in the filled states can be too high.", "These states are calculated without spin–orbit coupling, which would split Gd 4f.", "The remaining notes are on the crystal's structure and ground state.", "The gap in r²SCAN is typically 20 to 30% too narrow, by our tests.", "r²SCAN can choose the wrong magnetic order, or give one to a crystal that really has none."], "caution": "Some of these results are doubtful; see the notes after them.", "values": {"filled_shells": {"N 2p": {"electrons_per_atom": 4.2, "centre_eV": -6.76, "lower_mark_eV": -7.1, "upper_mark_eV": -4.4}, "H 1s": {"electrons_per_atom": 0.4, "centre_eV": -6.9, "lower_mark_eV": -7.1, "upper_mark_eV": -6.2}, "Gd 5d": {"electrons_per_atom": 1.1, "centre_eV": -3.56, "lower_mark_eV": -5.8, "upper_mark_eV": -1.1}, "Gd 4f": {"electrons_per_atom": 7.0, "centre_eV": -2.01, "lower_mark_eV": -2.4, "upper_mark_eV": -1.5}, "P 3p": {"electrons_per_atom": 1.1, "centre_eV": -5.71, "lower_mark_eV": -10.1, "upper_mark_eV": -1.8}, "O 2p": {"electrons_per_atom": 5.0, "centre_eV": -2.8, "lower_mark_eV": -7.1, "upper_mark_eV": -0.6}}, "shares_within_0.3_eV_of_the_valence_band_top_percent": {"O 2p": 97, "P 3p": 1, "the rest": 2}, "shares_within_0.3_eV_of_the_conduction_band_bottom_percent": {"Gd 4f": 98, "O 2p": 1, "the rest": 1}, "shares_of_the_highest_filled_state_percent": {"O 2p": 97, "P 3p": 1, "the rest": 2}, "shares_of_the_lowest_empty_state_percent": {"Gd 4f": 99, "the rest": 1}, "other_spins_edge_below_the_valence_band_top_eV": 0.0, "other_spins_edge_above_the_conduction_band_bottom_eV": 1.18, "top_and_bottom_have_opposite_spins": true}, "structure": {"cell": {"a": 7.851, "b": 12.494, "c": 10.505, "beta": 110.31}, "sites": [["N", "4e", 0, 0.1804, 0.25], ["H", "8f", 0.0574, 0.1306, 0.3321], ["H", "8f", 0.0985, 0.2271, 0.2344], ["Gd", "4e", 0, 0.8801, 0.25], ["P", "8f", 0.0403, 0.3297, 0.9974], ["P", "8f", 0.2172, 0.4784, 0.437], ["O", "8f", 0.0559, 0.2441, 0.5998], ["O", "8f", 0.0689, 0.4281, 0.9104], ["O", "8f", 0.1001, 0.3737, 0.4347], ["O", "8f", 0.1453, 0.0079, 0.424], ["O", "8f", 0.2087, 0.3021, 0.1128], ["O", "8f", 0.2238, 0.0283, 0.682]], "relaxed_in": "r²SCAN", "starting_structure": "a measured one from the Crystallography Open Database"}, "ground_state": {"method": "r²SCAN", "program": "our DFT code", "energy_above_hull_meV_per_atom": 0, "magnetic_order": "ferromagnetic", "kind_of_order_is_decided_in_this_method": false}, "notes_on_the_results": {"notes": ["What a shell has below the lowest energy that is counted, as in the 2s bands of N, O and F, is left out, so its count can be short. That limit may run through a band here, so the marks and centres of P 3p may depend on it.", "The remaining notes are on the crystal's structure and ground state.", "The magnetic order is undecided, since the lowest states are too close to rank with confidence."]}, "run_times": {"this_property": ["Our DFT code, r²SCAN single point with density of states (44 atoms, 48 k-points, 486-point k-mesh for the density of states, spin-polarised): 3.0 min on 16 vCPUs (AMD EPYC)."]}}